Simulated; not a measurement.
{"material": "amorphous Si₉₀Ca₁₀ oxide", "nominal_atomic_percent": {"Ca": 3.45, "O": 65.52, "Si": 31.03}, "how_its_cells_were_made": "The learned potential PET-MAD-S 1.6 cooled 6 melts of about 100 atoms (starting temperature 4100 to 4400 K) at 91 to 97 K/ps, with its pressure corrected to DFT's, to 45% of their starting temperature, and then to 300 K in a few ps. VASP, in r²SCAN+rVV10 without spin, then relaxed each glass's atoms and volume at 0 K. Springs kept the hot anions from pairing. So fast a quench leaves more disorder than a real glass has, and the composition may really crystallise or unmix.", "cell": "Number 1 of 6. One cell's values scatter about the glass's.", "atoms_in_the_cell": {"Ca": 3, "O": 65, "Si": 31}, "structure": {"method": "A learned potential's quench, last relaxed in r²SCAN+rVV10 by our DFT code.", "cubic_cell_side_angstrom": 11.077, "positions_angstrom": {"Ca": [[6.2, 10.01, 0.21], [5.62, 9.88, 3.77], [2.96, 2.26, 3.95]], "O": [[5.28, 3.16, 2.7], [0.73, 9.99, 3.48], [2.46, 1.85, 7.62], [4.93, 7.41, 3.33], [8.36, 2.43, 8.97], [8.3, 0.71, 0.04], [6.84, 1.25, 2.03], [6.51, 6.7, 8.12], [4.82, 8.61, 0.97], [6.38, 1.54, 7.39], [5.53, 7.66, 5.85], [4.0, 4.85, 10.44], [6.88, 9.21, 7.75], [4.37, 10.77, 9.6], [9.06, 7.71, 1.5], [10.98, 8.21, 10.54], [5.6, 5.21, 4.52], [5.41, 4.38, 8.28], [4.48, 8.49, 8.2], [0.75, 1.5, 1.45], [2.38, 9.02, 9.79], [0.52, 4.55, 7.33], [9.32, 9.18, 3.78], [10.77, 3.81, 1.97], [1.59, 10.15, 1.04], [0.57, 7.85, 1.94], [7.85, 4.88, 9.43], [10.2, 3.69, 10.4], [4.28, 0.47, 6.18], [2.3, 1.03, 10.52], [0.37, 2.13, 3.93], [7.5, 3.55, 4.29], [9.33, 1.71, 2.3], [2.69, 4.13, 8.31], [7.21, 9.52, 2.18], [6.6, 0.23, 5.06], [9.47, 8.77, 7.68], [2.74, 4.36, 3.36], [3.28, 6.42, 1.32], [7.53, 4.64, 6.78], [0.82, 7.83, 8.07], [8.6, 0.14, 7.83], [5.23, 2.64, 5.23], [0.32, 2.3, 6.62], [2.89, 8.66, 2.76], [2.6, 10.29, 7.6], [8.5, 9.67, 9.91], [10.86, 0.14, 10.42], [7.92, 3.19, 0.44], [8.62, 2.3, 6.33], [1.94, 6.54, 10.11], [0.87, 5.66, 4.93], [3.34, 6.25, 5.23], [4.41, 0.68, 3.07], [10.09, 6.55, 6.61], [4.36, 2.4, 9.49], [1.85, 0.62, 5.39], [10.51, 5.91, 0.49], [9.74, 4.4, 5.28], [9.69, 10.07, 1.3], [1.62, 4.41, 0.35], [2.43, 3.7, 5.76], [4.78, 1.21, 0.59], [0.09, 8.76, 5.7], [10.32, 0.13, 5.24]], "Si": [[1.09, 0.41, 0.31], [9.42, 10.64, 10.89], [4.07, 3.94, 9.08], [10.52, 7.45, 0.85], [8.73, 9.12, 2.27], [8.34, 3.75, 5.68], [10.83, 2.29, 2.45], [5.83, 7.99, 7.45], [3.89, 1.13, 10.3], [3.47, 9.62, 8.78], [10.62, 9.76, 4.56], [10.69, 7.97, 7.02], [2.78, 0.57, 6.75], [2.35, 5.02, 4.73], [1.44, 9.17, 2.3], [6.83, 5.12, 8.16], [0.33, 1.32, 5.38], [7.98, 1.61, 7.63], [10.87, 5.24, 6.07], [1.68, 3.32, 7.2], [1.23, 7.89, 9.63], [4.83, 6.6, 4.75], [5.89, 3.67, 4.15], [5.72, 1.19, 5.93], [8.34, 9.7, 8.25], [5.27, 1.61, 2.12], [0.01, 4.43, 0.51], [8.12, 1.8, 1.24], [2.73, 5.57, 0.06], [8.6, 3.58, 10.06], [4.0, 7.73, 1.98]]}}, "density": {"method": "The volume that VASP's r²SCAN+rVV10 gave after the learned potential's quench.", "known_error": "It was 4% from the measured density (root mean square) in 45 oxide glasses and dense films.", "g_per_cm3": 2.48}, "thermal_conductivity": {"method": "Calculated by the harmonic theory of Allen and Feldman, in r²SCAN+rVV10 without spin, by our plane-wave PAW DFT code. That relaxed the cell's atoms again at its volume, to 0.003 eV/Å, and found its force constants by perturbation theory, at 500 eV and Γ. They were interpolated to 4×4×4 wavevectors, with the long-ranged forces of the Born charges. A mode's diffusivity sums its couplings to the others by the heat flux, and we gave that sum's delta function a Gaussian's standard deviation of 1.5 meV, which is four spacings of the lower half of the modes. The modes have Bose–Einstein statistics, and the structure is frozen at every temperature. Anharmonicity, the long free paths of sound waves, any electrons' heat and a film's interfaces are left out.", "known_error": "It usually reads low, and it failed its check on films. For about 55 bulk oxide glasses at room temperature, it gave a median 0.8 of the measured value, and 0.65 to 1.1 for eight in ten. About a quarter of those were measured as diffusivities, which we multiplied by our own heat capacities. For 19 oxide and nitride films the median was 0.8 too, but that range was 0.5 to 1.6, and it predicted the changes between one laboratory's films no better than assuming none. In–Zn and In–Ga–Zn oxides read 0.45 to 0.75, and no oxide of Hf or Zr could be checked. Other temperatures are nearly unchecked, and the cold values can be much lower still, as Si₃N₄'s was at 100 K.", "at_300_k_w_per_m_k": 0.976, "along_x_y_and_z_at_300_k_w_per_m_k": [0.983, 1.01, 0.934], "by_temperature_w_per_m_k": {"100 K": 0.471, "150 K": 0.664, "200 K": 0.801, "250 K": 0.901, "300 K": 0.976, "400 K": 1.08, "500 K": 1.15, "600 K": 1.19}}, "dielectric_response": {"method": "Perturbation theory in r²SCAN+rVV10 by our DFT code, on a shifted 2×2×2 mesh, with the ions' part from the harmonic modes at Γ. One soft mode can dominate that part in a cell.", "known_error": "These weren't themselves checked against measurements. In 356 oxide cells both constants were a median 2% above those of a method in VASP, whose static constant erred by about 25% against measured oxides. That one was 1.6 to 1.8 times too high for five of nine films with much La or Zr, and only 0.4 to 0.6 of the four highest measured constants, those of Nb₂O₅, SrTa₂O₆, LaLuO₃ and a bismuth borate.", "electronic_dielectric_constant": 2.33, "static_dielectric_constant": 5.09, "mean_born_charges_e": {"Ca": 2.31, "O": -1.66, "Si": 3.25}}, "run_times": ["r²SCAN+rVV10 relaxation, perturbation theory with a field and Allen–Feldman sums in our DFT code (99 atoms): 450 s on 16 vCPUs (AMD EPYC)."]}